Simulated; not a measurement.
{"formula": "ZnCo2O4", "space_group": "Fd-3m", "property": "the gap, split-off energies, and Rashba and valley splittings of an insulator", "method": {"name": "a study of the band edges with spin–orbit coupling, starting from the crystal as relaxed in r²SCAN+U (U = 2.3 eV on Co)", "program": "dft", "settings": {"functional": "r2SCAN"}, "run_in": "r²SCAN with spin–orbit coupling", "as_run": ["The DFT code calculated the crystal again in r²SCAN with spin–orbit coupling, self-consistently and with no atom moved."], "in_general": "The DFT code finds the band edges self-consistently with spin–orbit coupling, on the ground state's structure. A Rashba or other linear coefficient is half the slope at which the spins' branches part, from where time reversal joins them. In r²SCAN, split-off energies lie typically 5% under the measurements in Carrier and Wei (arXiv:cond-mat/0403409). One giant Rashba splitting matches Sakano's photoemission (arXiv:1205.3005). The gaps are too narrow. The DFT code gives the levels and spins. Our own scripts take their differences and slopes, and take the crystal field out of a split-off energy by Hopfield's model."}, "notes": ["The DFT code calculated the crystal again in r²SCAN with spin–orbit coupling, self-consistently and with no atom moved.", "The crystal has an inversion, which with time reversal keeps every level twofold, so no band's spins are split."], "values": {"band_gap_with_spin–orbit_coupling_in_r²SCAN_in_eV": 1.64, "split-off_energy_of_the_valence_edge_in_r²SCAN_in_eV": null, "spin_splitting_at_the_valence_edge_in_r²SCAN_in_meV": 0, "linear_coefficient_of_the_valence_edge's_spin_splitting_in_r²SCAN_in_eV_Å": 0, "share_of_Rashba's_pattern_in_the_valence_edge's_spins_in_r²SCAN_in_%": 0, "share_of_the_valence_edge's_spins_on_one_axis_in_r²SCAN_in_%": null, "overall_share_of_the_valence_edge's_spins_on_one_axis_in_r²SCAN_in_%": null, "split-off_energy_of_the_conduction_edge_in_r²SCAN_in_eV": null, "spin_splitting_at_the_conduction_edge_in_r²SCAN_in_meV": 0, "linear_coefficient_of_the_conduction_edge's_spin_splitting_in_r²SCAN_in_eV_Å": 0, "share_of_Rashba's_pattern_in_the_conduction_edge's_spins_in_r²SCAN_in_%": 0, "share_of_the_conduction_edge's_spins_on_one_axis_in_r²SCAN_in_%": null, "overall_share_of_the_conduction_edge's_spins_on_one_axis_in_r²SCAN_in_%": null, "valley_splitting_of_the_valence_edge_in_r²SCAN_in_meV": 0}, "structure": {"origin_choice": 2, "cell": {"a": 8.068}, "sites": [["Zn", "8a", 0.125, 0.125, 0.125], ["Co", "16d", 0.5, 0.5, 0.5], ["O", "32e", 0.2638, 0.2638, 0.2638]], "relaxed_in": "r²SCAN+U (U = 2.3 eV on Co)", "starting_structure": "a calculated one from the Materials Project"}, "notes_on_the_results": {"notes": ["Band gap with the coupling: 1.64 eV, indirect, from a point near k = (1, 0.12, 0.13) to a point near k = (0.92, 0, 0), against 1.64 eV without it. At the conduction edge's k-point the direct gap is only 3.7 meV wider. Here k is in the reciprocal axes of the conventional cell.", "Without the coupling, neither edge is a threefold level that lies clear of the other bands, so no split-off energy is given."]}, "run_times": {"this_calculation": ["r²SCAN single point, 2 runs (14 atoms): 5 s (7×7×7 k-mesh) and 6 s (4×4×4 k-mesh) on 4 vCPUs.", "r²SCAN single point with band energies, 3 runs (14 atoms, 4×4×4 k-mesh): from 3 s (bands at 7 k-points) to 5 s (bands at 34 k-points) on 4 vCPUs (AMD EPYC), summing to 12 s.", "r²SCAN+SOC single point with band energies (14 atoms, 4×4×4 k-mesh, with a search for the band edges over many further k-points): 7 s on 16 vCPUs (AMD EPYC).", "Together these used 3.4 vCPU-minutes."]}}